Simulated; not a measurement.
{"material": "amorphous Al₀.₆Si₀.₄O₁.₇ on monolayer WS₂", "family": "amorphous insulators on monolayer channels", "design": {"channel": "WS2", "host": "Al", "guest": "Si", "share": 0.4, "nitrogen": 0}, "what": "one periodic stack of amorphous Al₀.₆Si₀.₄O₁.₇ and monolayer WS₂, with two interfaces", "formula": "Al30W12H8O89S24Si20", "method": "A stack is periodic, with one perfect trigonal prismatic sheet of 12 formula units between the two faces of a film of the insulator. The film was melted and quenched alone by the learned potential PET-MAD, with every mass set to 25 u, and four hydrogens on each face, which extra anions balance (two H₂O in an oxide). Restraints kept it within 21 Å, the anions apart, and each hydrogen on an anion near its face. That potential, with D3's dispersion, laid the sheet on the film and set the stack's height. Then r²SCAN+rVV10 relaxed its atoms for up to about eight steps at Γ, and r²SCAN at one other k-point lined up the sheet and the film's middle by the potentials at their atoms. The insulator's edges are medians over 6 cells of the glass alone, which PET-MAD quenched and r²SCAN relaxed. They are from PBE0 with 1/ε∞ of exact exchange, in one snapshot of PET-MAD's zero-point and 300 K vibrations. The sheet is cut from the 2H crystal, as r²SCAN+rVV10 relaxes that. Its edges are the free sheet's in HSE06, each moved as spin–orbit coupling moves r²SCAN's. The code is our DFT code, but for the crystal, the spin–orbit shifts and the glass's ε∞, which are VASP's.", "check_against_measurements": {"summary": "This method failed its check, against 20 barriers for holes by photoemission on MoS₂ and WS₂ of one or more layers. A change of insulator was 1.31 eV off (root mean square), where 0.5 was allowed and predicting no change gives 1.28. The values were 1.0 eV off, and the worst, one each of TiO₂ and ZnO, 2.5 eV. Three changes of channel on silica were 0.95 eV off, against 0.57. Six conduction edges by internal photoemission were from 0.4 eV too low to 1.4 eV too high. These figures are from before hydrogen was tethered to the anions in the melt. The channel's gap, which the barrier for electrons subtracts, is unchecked, as are the density, the permittivity and the bonds.", "properties": {}}, "caveats": ["The barriers rest on the dipoles of the film's faces, which the potential and the assumed amount of hydrogen set, and the standard errors leave that out. The potential feels no long-range field, and nothing keeps a film unpolarised. So a stack's barriers are for the film's middle, between faces whose own can differ by 2 eV. An insulator that is grown on a sheet may meet it quite differently, and its screening of the sheet's gap isn't included.", "A stack has a gap if r²SCAN gives it over 0.3 eV at its one k-point. The others are averaged in, and the mean is unsound if they are the majority.", "By our own rule, a cell is partly crystallised if its cations' strongest Bragg peak is over half a perfect crystal's. Glassy ones have 0.15 to 0.4 of it, and some lie between.", "The hybrid's gaps of these glasses can miss those of real films by about 2 eV either way. Silica's is 9.9 eV against a measured 8.9 (Afanas'ev and Stesmans, 2000).", "The quick quench leaves defects in some films, such as molecules of water, or silicon with under four anions."], "against_photoemission": "This very pair wasn't compared. In the check's Al₂O₃ on monolayer WS₂, the barrier for holes is 0.32 eV above one group's measured value. This design may miss by another amount.", "this_stack": {"electron_barrier_ev": 3.24, "hole_barrier_ev": 2.811, "r2scan_gap_at_one_k_point_ev": 2.248}, "mean_of_all_stacks": {"electron_barrier_ev": 2.012, "hole_barrier_ev": 4.038, "percent_with_a_gap": 100.0}, "partly_crystallised": false, "strongest_bragg_peak_of_the_cations": 0.232, "closest_pair_across_without_hydrogen": {"atoms": "S–O", "angstrom": 2.98}, "hydrogens_on_no_anion": 0, "quench_ps": 13.8, "structure_from_learned_potential": {"lattice_angstrom": [[10.97, 0.0, 0.0], [-5.485, 9.5, 0.0], [0.0, 0.0, 26.164]], "sites_fractional": [["W", 0.1581, 0.6698, 0.0633], ["S", 0.8266, 0.3373, 0.0021], ["S", 0.8265, 0.3369, 0.1219], ["W", 0.326, 0.0044, 0.0631], ["S", 0.9934, 0.6703, 0.003], ["S", 0.9917, 0.6699, 0.1227], ["W", 0.1602, 0.1707, 0.0625], ["S", 0.8267, 0.8362, 0.0025], ["S", 0.8265, 0.8378, 0.1223], ["W", 0.3268, 0.5037, 0.0628], ["S", 0.9936, 0.1707, 0.0024], ["S", 0.9927, 0.1704, 0.1215], ["W", 0.4937, 0.8371, 0.0627], ["S", 0.16, 0.5046, 0.0033], ["S", 0.1592, 0.5035, 0.1219], ["W", 0.4929, 0.3371, 0.0623], ["S", 0.1599, 0.0032, 0.003], ["S", 0.1593, 0.0044, 0.1226], ["W", 0.661, 0.6706, 0.0628], ["S", 0.3264, 0.3379, 0.0029], ["S", 0.3265, 0.3375, 0.1223], ["W", 0.827, 0.0032, 0.0619], ["S", 0.4943, 0.6708, 0.0034], ["S", 0.494, 0.6703, 0.1224], ["W", 0.6595, 0.1714, 0.0617], ["S", 0.3248, 0.8359, 0.0045], ["S", 0.3264, 0.8374, 0.1226], ["W", 0.826, 0.5033, 0.0624], ["S", 0.4914, 0.1695, 0.0025], ["S", 0.4935, 0.1713, 0.1221], ["W", 0.9929, 0.8369, 0.0628], ["S", 0.6597, 0.504, 0.0026], ["S", 0.6596, 0.5036, 0.1222], ["W", 0.9922, 0.3368, 0.062], ["S", 0.6592, 0.0029, 0.0024], ["S", 0.6617, 0.0066, 0.1207], ["Al", 0.3609, 0.0179, 0.763], ["O", 0.4576, 0.6737, 0.2909], ["O", 0.2552, 0.7164, 0.3105], ["O", 0.5033, 0.974, 0.4043], ["O", 0.5493, 0.2445, 0.3638], ["Al", 0.2989, 0.4245, 0.7254], ["Al", 0.5035, 0.4695, 0.6685], ["O", 0.6184, 0.332, 0.558], ["Si", 0.0322, 0.1253, 0.7275], ["Al", 0.0449, 0.8334, 0.7358], ["Si", 0.714, 0.0008, 0.7208], ["O", 0.4873, 0.4478, 0.3781], ["O", 0.0247, 0.1559, 0.5969], ["Si", 0.7984, 0.2912, 0.7563], ["O", 0.5826, 0.8725, 0.2245], ["O", 0.7713, 0.1849, 0.3725], ["O", 0.1867, 0.8909, 0.7831], ["Al", 0.9194, 0.4196, 0.6435], ["O", 0.1133, 0.0599, 0.5153], ["O", 0.2744, 0.5174, 0.3896], ["Si", 0.7993, 0.8942, 0.3455], ["O", 0.0774, 0.7014, 0.5848], ["O", 0.1475, 0.4093, 0.8589], ["O", 0.7612, 0.7434, 0.8367], ["O", 0.1521, 0.1526, 0.2566], ["Si", 0.9078, 0.5545, 0.3548], ["O", 0.9475, 0.3459, 0.5902], ["O", 0.8816, 0.0749, 0.7014], ["Si", 0.5908, 0.3894, 0.3915], ["O", 0.4917, 0.9983, 0.3043], ["O", 0.1871, 0.2476, 0.703], ["O", 0.6548, 0.1951, 0.8693], ["O", 0.8183, 0.8521, 0.4877], ["O", 0.381, 0.3135, 0.5462], ["O", 0.9683, 0.969, 0.3402], ["O", 0.9497, 0.6941, 0.7844], ["Al", 0.2924, 0.5953, 0.6267], ["O", 0.7986, 0.5213, 0.8637], ["O", 0.4255, 0.6616, 0.5784], ["O", 0.2275, 0.4261, 0.5921], ["Al", 0.1217, 0.7689, 0.4423], ["O", 0.8106, 0.5996, 0.5486], ["O", 0.5171, 0.3645, 0.8383], ["Si", 0.9662, 0.7357, 0.5555], ["Si", 0.846, 0.2374, 0.4354], ["O", 0.0091, 0.3346, 0.4214], ["Al", 0.3041, 0.3681, 0.3737], ["O", 0.3133, 0.7789, 0.6394], ["O", 0.3777, 0.5344, 0.6718], ["Si", 0.8678, 0.2658, 0.3197], ["Al", 0.2975, 0.8895, 0.3038], ["O", 0.4666, 0.6404, 0.8228], ["O", 0.6818, 0.3386, 0.7751], ["Al", 0.4141, 0.6801, 0.5105], ["Si", 0.1099, 0.0298, 0.3779], ["Al", 0.5069, 0.3338, 0.7741], ["Al", 0.7199, 0.9153, 0.4608], ["O", 0.6808, 0.8625, 0.7535], ["O", 0.0617, 0.9945, 0.7242], ["Si", 0.7068, 0.4825, 0.588], ["O", 0.9654, 0.86, 0.5864], ["O", 0.4657, 0.0032, 0.8063], ["O", 0.4752, 0.5545, 0.5041], ["O", 0.5981, 0.9687, 0.6775], ["Al", 0.4256, 0.3864, 0.482], ["O", 0.7467, 0.7376, 0.3196], ["O", 0.2545, 0.9399, 0.2418], ["Al", 0.9924, 0.9184, 0.4724], ["Al", 0.1249, 0.9861, 0.2694], ["Al", 0.2776, 0.5804, 0.8375], ["O", 0.7961, 0.0964, 0.4662], ["O", 0.7188, 0.1219, 0.7593], ["Si", 0.069, 0.345, 0.8053], ["Al", 0.6469, 0.8062, 0.8164], ["Al", 0.451, 0.9657, 0.6496], ["O", 0.031, 0.6409, 0.3954], ["O", 0.0253, 0.0698, 0.4273], ["O", 0.2653, 0.333, 0.4485], ["O", 0.2348, 0.0914, 0.6195], ["Si", 0.0631, 0.3051, 0.5739], ["Si", 0.5649, 0.0285, 0.8553], ["O", 0.9023, 0.629, 0.3008], ["O", 0.0365, 0.191, 0.7846], ["O", 0.0216, 0.7696, 0.8694], ["Si", 0.1408, 0.7131, 0.6412], ["O", 0.9298, 0.4294, 0.3303], ["O", 0.1921, 0.9605, 0.3287], ["Si", 0.1291, 0.2788, 0.2741], ["O", 0.3508, 0.0016, 0.6963], ["O", 0.101, 0.9095, 0.4186], ["Al", 0.296, 0.1406, 0.6846], ["Si", 0.8597, 0.6769, 0.8428], ["O", 0.8688, 0.3442, 0.7025], ["O", 0.7501, 0.1953, 0.275], ["Al", 0.5753, 0.1051, 0.3611], ["Al", 0.6314, 0.7536, 0.2662], ["O", 0.4465, 0.2928, 0.6551], ["O", 0.533, 0.8506, 0.4841], ["Al", 0.0815, 0.0396, 0.5829], ["O", 0.2275, 0.188, 0.364], ["O", 0.1109, 0.5519, 0.6523], ["Al", 0.419, 0.2005, 0.5916], ["O", 0.0692, 0.7591, 0.6835], ["O", 0.2097, 0.4655, 0.7706], ["Si", 0.8399, 0.7147, 0.2716], ["Si", 0.1063, 0.7543, 0.8208], ["O", 0.4793, 0.453, 0.7366], ["O", 0.5108, 0.0908, 0.4932], ["O", 0.2554, 0.4077, 0.307], ["Al", 0.6282, 0.2681, 0.496], ["O", 0.9275, 0.3561, 0.7988], ["O", 0.0775, 0.3053, 0.5114], ["O", 0.0207, 0.7734, 0.4964], ["Al", 0.6672, 0.3516, 0.848], ["O", 0.334, 0.6665, 0.9025], ["Al", 0.1085, 0.1886, 0.4767], ["O", 0.1141, 0.3617, 0.2247], ["O", 0.717, 0.8821, 0.3954], ["O", 0.9879, 0.2258, 0.3098], ["Al", 0.1728, 0.4525, 0.4492], ["O", 0.7056, 0.6664, 0.2327], ["O", 0.3614, 0.1777, 0.754], ["O", 0.7557, 0.5004, 0.382], ["O", 0.2904, 0.8446, 0.465], ["O", 0.9671, 0.8514, 0.2463], ["O", 0.6399, 0.9345, 0.8528], ["O", 0.7948, 0.4762, 0.6354], ["O", 0.7267, 0.9357, 0.2977], ["O", 0.5554, 0.3552, 0.4555], ["O", 0.7796, 0.3232, 0.461], ["O", 0.1911, 0.6753, 0.823], ["O", 0.2434, 0.592, 0.4896], ["O", 0.5848, 0.5276, 0.6079], ["Al", 0.6377, 0.0161, 0.2693], ["O", 0.4681, 0.0751, 0.6009], ["O", 0.4507, 0.9467, 0.9036], ["Al", 0.4164, 0.4898, 0.5685], ["Al", 0.2895, 0.5841, 0.328], ["Si", 0.4559, 0.946, 0.4628], ["H", 0.2428, 0.8946, 0.2092], ["H", 0.4227, 0.7293, 0.2738], ["H", 0.5692, 0.8718, 0.188], ["H", 0.0617, 0.3019, 0.1965], ["H", 0.3749, 0.7713, 0.9051], ["H", 0.4128, 0.9999, 0.9193], ["H", 0.2619, 0.6213, 0.9286], ["H", 0.4845, 0.5627, 0.8287]]}, "structure_after_r2scan": {"lattice_angstrom": [[10.97, 0.0, 0.0], [-5.485, 9.5, 0.0], [0.0, 0.0, 26.164]], "sites_fractional": [["W", 0.1393, 0.6876, 0.0635], ["S", 0.8076, 0.3557, 0.0023], ["S", 0.8072, 0.3545, 0.1227], ["W", 0.3073, 0.0221, 0.0632], ["S", 0.9739, 0.6885, 0.0032], ["S", 0.9729, 0.6877, 0.1236], ["W", 0.1414, 0.1886, 0.0629], ["S", 0.8079, 0.8543, 0.0031], ["S", 0.8081, 0.8556, 0.1235], ["W", 0.3075, 0.5212, 0.0631], ["S", 0.9742, 0.1877, 0.0027], ["S", 0.9737, 0.1877, 0.1224], ["W", 0.475, 0.8555, 0.0632], ["S", 0.1407, 0.5221, 0.0033], ["S", 0.14, 0.521, 0.1228], ["W", 0.474, 0.3551, 0.0626], ["S", 0.1406, 0.0213, 0.0031], ["S", 0.141, 0.0222, 0.1233], ["W", 0.6423, 0.6882, 0.0636], ["S", 0.3072, 0.3553, 0.0026], ["S", 0.3081, 0.3549, 0.123], ["W", 0.8075, 0.0212, 0.0627], ["S", 0.4766, 0.6889, 0.004], ["S", 0.4742, 0.6871, 0.123], ["W", 0.6409, 0.1891, 0.0621], ["S", 0.306, 0.8536, 0.0042], ["S", 0.3072, 0.8548, 0.1231], ["W", 0.8073, 0.5214, 0.0629], ["S", 0.4732, 0.1879, 0.0024], ["S", 0.4749, 0.1891, 0.1227], ["W", 0.9742, 0.855, 0.0634], ["S", 0.6413, 0.5222, 0.0028], ["S", 0.6404, 0.52, 0.123], ["W", 0.9734, 0.3545, 0.0625], ["S", 0.6411, 0.0211, 0.0027], ["S", 0.6422, 0.025, 0.1222], ["Al", 0.3638, 0.0096, 0.762], ["O", 0.4703, 0.6782, 0.2962], ["O", 0.2658, 0.7177, 0.3109], ["O", 0.5075, 0.9701, 0.4031], ["O", 0.5571, 0.243, 0.3638], ["Al", 0.3009, 0.4153, 0.7247], ["Al", 0.5085, 0.464, 0.6683], ["O", 0.6243, 0.328, 0.5578], ["Si", 0.0335, 0.1167, 0.7275], ["Al", 0.0456, 0.8242, 0.7349], ["Si", 0.7174, 0.996, 0.7203], ["O", 0.495, 0.447, 0.3785], ["O", 0.0298, 0.1499, 0.5973], ["Si", 0.8016, 0.2856, 0.7564], ["O", 0.5945, 0.871, 0.2244], ["O", 0.7778, 0.1825, 0.3722], ["O", 0.1891, 0.8811, 0.7811], ["Al", 0.9229, 0.4137, 0.6434], ["O", 0.1198, 0.0562, 0.5149], ["O", 0.2786, 0.5132, 0.3893], ["Si", 0.8092, 0.895, 0.3453], ["O", 0.0811, 0.6933, 0.5838], ["O", 0.1511, 0.4017, 0.8583], ["O", 0.7658, 0.738, 0.8357], ["O", 0.1587, 0.1525, 0.2562], ["Si", 0.9144, 0.5523, 0.3545], ["O", 0.9507, 0.3384, 0.5906], ["O", 0.8845, 0.0717, 0.7007], ["Si", 0.5982, 0.3878, 0.3917], ["O", 0.5011, 0.9983, 0.3035], ["O", 0.1899, 0.2371, 0.7029], ["O", 0.6554, 0.1868, 0.8694], ["O", 0.8243, 0.8487, 0.4875], ["O", 0.3873, 0.3099, 0.5458], ["O", 0.9784, 0.9697, 0.3394], ["O", 0.9512, 0.6837, 0.7832], ["Al", 0.2966, 0.5895, 0.6263], ["O", 0.8001, 0.5145, 0.8633], ["O", 0.4299, 0.6568, 0.5781], ["O", 0.2315, 0.4206, 0.5917], ["Al", 0.1277, 0.7662, 0.442], ["O", 0.8152, 0.5953, 0.5482], ["O", 0.5176, 0.3545, 0.8385], ["Si", 0.9716, 0.7307, 0.5548], ["Si", 0.8522, 0.2344, 0.4351], ["O", 0.0154, 0.331, 0.4213], ["Al", 0.3119, 0.3668, 0.3734], ["O", 0.3169, 0.7728, 0.6387], ["O", 0.3812, 0.5267, 0.6713], ["Si", 0.8757, 0.264, 0.3197], ["Al", 0.3057, 0.8904, 0.3041], ["O", 0.4699, 0.6348, 0.8228], ["O", 0.6848, 0.3325, 0.7754], ["Al", 0.4203, 0.6768, 0.5102], ["Si", 0.1186, 0.0285, 0.3779], ["Al", 0.5096, 0.3262, 0.7743], ["Al", 0.7262, 0.9123, 0.4606], ["O", 0.684, 0.8579, 0.7535], ["O", 0.0546, 0.9815, 0.7261], ["Si", 0.7117, 0.4785, 0.5878], ["O", 0.973, 0.8556, 0.586], ["O", 0.4668, 0.9951, 0.8061], ["O", 0.4809, 0.5509, 0.5038], ["O", 0.6019, 0.9631, 0.6768], ["Al", 0.4322, 0.3834, 0.4817], ["O", 0.7572, 0.7382, 0.3199], ["O", 0.2617, 0.9403, 0.2426], ["Al", 0.9979, 0.9147, 0.472], ["Al", 0.1316, 0.9862, 0.27], ["Al", 0.2805, 0.5726, 0.8369], ["O", 0.8006, 0.0929, 0.4659], ["O", 0.7208, 0.1162, 0.759], ["Si", 0.0714, 0.3374, 0.805], ["Al", 0.6505, 0.8007, 0.8163], ["Al", 0.4556, 0.9598, 0.6484], ["O", 0.0381, 0.6383, 0.3951], ["O", 0.0324, 0.0675, 0.4271], ["O", 0.2716, 0.3308, 0.4485], ["O", 0.2413, 0.0875, 0.619], ["Si", 0.0671, 0.2989, 0.574], ["Si", 0.566, 0.0204, 0.8552], ["O", 0.9093, 0.6264, 0.3004], ["O", 0.0382, 0.1831, 0.7845], ["O", 0.0253, 0.7618, 0.8677], ["Si", 0.1444, 0.7064, 0.6403], ["O", 0.9366, 0.4274, 0.3301], ["O", 0.2003, 0.9604, 0.3293], ["Si", 0.1368, 0.2791, 0.2742], ["O", 0.356, 0.9961, 0.6953], ["O", 0.1074, 0.9068, 0.4184], ["Al", 0.3046, 0.1364, 0.6837], ["Si", 0.8627, 0.6695, 0.8416], ["O", 0.8721, 0.3398, 0.7026], ["O", 0.7615, 0.1947, 0.2738], ["Al", 0.5825, 0.1034, 0.3609], ["Al", 0.6387, 0.7522, 0.267], ["O", 0.4538, 0.2882, 0.6545], ["O", 0.5386, 0.8469, 0.4832], ["Al", 0.0881, 0.0354, 0.5825], ["O", 0.236, 0.1872, 0.3643], ["O", 0.1147, 0.5457, 0.6521], ["Al", 0.4256, 0.1963, 0.5907], ["O", 0.0724, 0.753, 0.6823], ["O", 0.2117, 0.4569, 0.7696], ["Si", 0.8477, 0.7137, 0.2717], ["Si", 0.1086, 0.7449, 0.8189], ["O", 0.4819, 0.4446, 0.7363], ["O", 0.5174, 0.0878, 0.4921], ["O", 0.266, 0.4078, 0.3063], ["Al", 0.6349, 0.2649, 0.4955], ["O", 0.9303, 0.3493, 0.799], ["O", 0.0814, 0.2992, 0.5116], ["O", 0.0259, 0.769, 0.4958], ["Al", 0.6689, 0.344, 0.8484], ["O", 0.3311, 0.6581, 0.902], ["Al", 0.1154, 0.1856, 0.4765], ["O", 0.1199, 0.3654, 0.2262], ["O", 0.726, 0.8819, 0.395], ["O", 0.9975, 0.2257, 0.3109], ["Al", 0.179, 0.4495, 0.4487], ["O", 0.7117, 0.6639, 0.2336], ["O", 0.365, 0.1701, 0.7535], ["O", 0.7629, 0.4989, 0.382], ["O", 0.2963, 0.8417, 0.4648], ["O", 0.975, 0.8503, 0.2464], ["O", 0.6426, 0.9279, 0.8532], ["O", 0.7999, 0.4725, 0.6352], ["O", 0.7368, 0.9361, 0.2971], ["O", 0.562, 0.3521, 0.4554], ["O", 0.7867, 0.3213, 0.4607], ["O", 0.1936, 0.6662, 0.8212], ["O", 0.2495, 0.588, 0.4894], ["O", 0.5896, 0.5231, 0.6078], ["Al", 0.6473, 0.0158, 0.2685], ["O", 0.4734, 0.07, 0.5998], ["O", 0.4497, 0.9362, 0.903], ["Al", 0.4207, 0.4851, 0.5682], ["Al", 0.2964, 0.5819, 0.3279], ["Si", 0.4619, 0.9424, 0.4619], ["H", 0.2498, 0.8939, 0.2102], ["H", 0.4422, 0.7478, 0.2877], ["H", 0.532, 0.8394, 0.1954], ["H", 0.0446, 0.3107, 0.2026], ["H", 0.3757, 0.7637, 0.9042], ["H", 0.3931, 0.9772, 0.9124], ["H", 0.2535, 0.6158, 0.9262], ["H", 0.488, 0.5572, 0.8289]]}, "definitions": "The barrier for holes is the channel's valence edge less the insulator's, and that for electrons is the insulator's conduction edge less the channel's. By our own rule, the glass's valence edge passes over one filled level for every 20 anions, which in oxides usually puts it 0.2 to 0.7 eV under the highest, and with nitrogen can put it further. Its conduction edge passes over up to as many empty levels that are spread over fewer than ten atoms.", "run_times": ["r²SCAN and HSE06 on the channel in our DFT code, 2 runs (3 to 12 atoms): 22 to 28 s each on 16 vCPUs (AMD EPYC, Intel Xeon).", "melt, quench and vibrations of the glass with PET-MAD, 6 runs (116 atoms): 2,317 to 2,415 s each on 4 vCPUs (AMD EPYC).", "r²SCAN relaxation of the glass in our DFT code, 6 runs (116 atoms): 118 to 211 s each on 16 vCPUs (AMD EPYC, Intel Xeon).", "levels of the glass in our DFT code, once with HSE06 and twice with dielectric-dependent PBE0, 6 runs (116 atoms): 167 to 314 s each on 16 vCPUs (AMD EPYC, Intel Xeon).", "melt and quench of the film with PET-MAD, 16 runs (147 atoms): 955 to 2,383 s each on 4 vCPUs (AMD EPYC, Intel Xeon).", "relaxation of the sheet on the film with PET-MAD and D3, 16 runs (183 atoms): 334 to 704 s each on 4 vCPUs (AMD EPYC, Intel Xeon).", "r²SCAN+rVV10 relaxation of the stack in our DFT code, 16 runs (183 atoms): 50 to 267 s each on 16 vCPUs (AMD EPYC, Intel Xeon)."]}